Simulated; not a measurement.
{"subject": "Segregation of B as an interstitial to the coincidence interface of Si-terminated CoSi2(111) with two sheets of graphene", "series": ["Guests as interstitials at the coincidence interface of Si-terminated CoSi2(111) with two sheets of graphene, in which the guest changes", "B as an interstitial at the interfaces of CoSi2 (fluorite), in which the other material or the faces that meet changes"], "method": "Plane-wave PAW r²SCAN+rVV10, at a cutoff of 510 eV, with no spin–orbit coupling, zero-point energy or entropy. The periodic cell has 192 sites and one guest for every 1.10 nm² of the interface, 11.3 Å from its images. Its size is fixed, and its second interface, whose atoms are held, is 13.9 Å away across the CoSi2. The learned potential PET-MAD proposed forms at the interface from 63 starts. r²SCAN+rVV10 relaxed 7 of those forms, mostly the likeliest to be lowest. The perfect crystal, in a cell of 96 sites, was searched likewise. The potential also started the guest on the host's sites, with that atom pushed into a hole or onto the face, and in further holes. Forms that DFT found lower from those are included. Throughout, the perfect crystal included, the guest is an added atom. It may prefer another sort of site, which isn't compared here. A guest beside a vacancy wasn't tried, and a large one may lie lower there. Nor was it tried on the sites of the C or inside that, where it may lie lower. Relaxations ran to 0.015 eV/Å, looser than the program's default, on 4 k-points with a Gaussian smearing of 0.25 eV. Each energy is a single point on 27 k-points, at a smearing of 0.15 eV, with a search for lower electronic states, extrapolated to no smearing. In those the program solves a few k-points and interpolates to the rest, which isn't its default, and the search's trials take a coarser mesh. The other cells' meshes are about as dense. The other methods are such single points on r²SCAN+rVV10's lowest structures, scaled to their own volume of CoSi2: rev-vdW-DF2 (390 eV, lengths × 1.0081) and RPBE+D4 (390 eV, lengths × 0.994). Neighbours are an element's atoms up to 1.25 times as far as its nearest. A segregation energy is a form's energy less that of the guest's lowest form in the perfect crystal, so a negative one means that the interface binds it. Whether the guest would dissolve or precipitate isn't tested.", "known_errors": "In our tests on 6 cases at interfaces, twice the area moved the lowest segregation energy by 0.04 eV on average (8% of the mean size, and at most 0.11 eV), and the change in the work of separation by 0.07 eV on average (8% of the mean size, and at most 0.18 eV). Harder searches on other potentials found a form over 0.05 eV lower, in the bulk or at the interface, in none of 20 random cases, and on the faces in 4 of 20. None of those tests had a compound wire or SiO2. An added guest in a conducting compound has many forms. ", "lab_check": "Too few measurements could be compared to pass or fail our segregation energies at interfaces. Against the only one, a loosely measured enthalpy at Al's interface with Al₂O₃, r²SCAN bound the guest too weakly, by 57% of the measured size.", "clean_interface": {"method": "r²SCAN+rVV10", "surface_cells_of_wire_and_partner": [3, 7], "angle_between_their_shortest_lattice_vectors_deg": 10.9, "wire_strain_percent": 0, "partner_principal_strains_percent": [0.1, 0.1], "wire_thickness_A": 13.9, "partner_thickness_A": 6.7, "wire_atoms_in_a_full_layer": 27, "wire_atoms_added_at_the_interface": 0, "wires_outer_layers": [{"atoms": 27, "spacing_from_the_partners_first_layer_A": 4.1}], "pairs_across_the_interface": {"Co-C": {"shortest_A": 4.15}, "Si-C": {"shortest_A": 3.4}}, "a_layer_of_the_wire": "It has 3 planes, over which its values are means. The outermost plane is 3.41 Å from the partner's first layer.", "work_of_separation_J_m2": 0.4, "work_of_parting_one_layer_within_the_wire_J_m2": 3.67, "found_by": "learned potentials' searches over translations and the number of the wire's formula units, with the lowest forms relaxed in r²SCAN+rVV10. The orientation and termination were chosen, and the interface was kept sharp."}, "doubts": ["Some of these results are doubtful; see the notes after them."], "in_the_perfect_crystal": [{"form": "on a site of Co, whose atom it has pushed into a hole", "r²SCAN+rVV10": {"site_without_the_guest": {"neighbours": "8 Si at a mean 2.30 Å", "Voronoi_volume_A3": 10.5}, "guest_to_the_pushed_atom_A": 4.65, "guest_to_neighbours_A": {"Si": [2.18, 2.23, 2.27, 2.27, 2.27, 2.31, 2.31, 2.32]}, "guest_Voronoi_volume_A3": 10.1, "largest_move_of_the_host_but_for_the_pushed_atom_A": 0.17, "guest_Bader_charge_e": -1.64}}, {"form": "interstitial", "r²SCAN+rVV10": {"nearest_site_of_the_clean_cell_A": 1.36, "guest_to_neighbours_A": {"Si": [1.87, 2.26, 2.27, 2.27], "Co": [2.05, 2.05, 2.05]}, "guest_Voronoi_volume_A3": 9.2, "largest_move_of_the_host_A": 0.51, "guest_Bader_charge_e": -0.97, "above_the_lowest_eV": 1.69}}], "at_the_interface": [{"form": "on a site of Co, whose atom it has pushed into a hole, 2.4 Å from the plane", "such_places_per_nm2": 8.2, "r²SCAN+rVV10": {"site_without_the_guest": {"neighbours": "7 Si at a mean 2.28 Å", "Voronoi_volume_A3": 12.6}, "guest_to_the_pushed_atom_A": 4.65, "guest_to_neighbours_A": {"Si": [2.17, 2.17, 2.26, 2.26, 2.28, 2.28, 2.32]}, "guest_Voronoi_volume_A3": 12.1, "largest_move_of_the_host_but_for_the_pushed_atom_A": 0.18, "guest_Bader_charge_e": -1.54, "segregation_energy_eV": -0.67}}, {"form": "interstitial, 1.5 Å from the plane", "such_places_per_nm2": 8.2, "r²SCAN+rVV10": {"nearest_site_of_the_clean_cell_A": 1.63, "guest_to_neighbours_A": {"Si": [1.97, 2.23, 2.23, 2.24], "Co": [2.18, 2.18, 2.19]}, "guest_Voronoi_volume_A3": 12.2, "largest_move_of_the_host_A": 0.34, "guest_Bader_charge_e": -0.88, "segregation_energy_eV": -0.17}}, {"form": "on a site of Si, whose atom it has pushed into a hole, 3.1 Å from the plane", "such_places_per_nm2": 8.2, "r²SCAN+rVV10": {"site_without_the_guest": {"neighbours": "4 Co at a mean 2.30 Å and 6 Si at a mean 2.62 Å", "Voronoi_volume_A3": 13.1}, "guest_to_the_pushed_atom_A": 2.07, "guest_off_that_site_A": 0.35, "guest_to_neighbours_A": {"Co": [1.96, 2.36, 2.36, 2.36], "Si": [2.07, 2.4, 2.41, 2.41]}, "guest_Voronoi_volume_A3": 11.5, "largest_move_of_the_host_but_for_the_pushed_atom_A": 0.2, "guest_Bader_charge_e": -0.52, "segregation_energy_eV": 0.03}}, {"form": "on a site of Si, whose atom it has pushed into a hole, 1.7 Å from the plane", "such_places_per_nm2": 2.73, "r²SCAN+rVV10": {"site_without_the_guest": {"neighbours": "3 Co at a mean 2.26 Å and 3 Si at a mean 2.59 Å", "Voronoi_volume_A3": 19.1}, "guest_to_the_pushed_atom_A": 2.24, "guest_off_that_site_A": 0.46, "guest_to_neighbours_A": {"Co": [2.03, 2.1, 2.1], "Si": [2.24, 2.3, 2.31, 2.58]}, "guest_Voronoi_volume_A3": 14.2, "largest_move_of_the_host_but_for_the_pushed_atom_A": 0.27, "guest_Bader_charge_e": -0.37, "segregation_energy_eV": 0.27}}, {"form": "interstitial, 0.4 Å from the plane", "such_places_per_nm2": 8.2, "r²SCAN+rVV10": {"nearest_site_of_the_clean_cell_A": 2.01, "guest_to_neighbours_A": {"C": [1.7], "Co": [1.83], "Si": [2.07]}, "guest_Voronoi_volume_A3": 13.4, "largest_move_of_the_host_A": 0.47, "guest_Bader_charge_e": 0.12, "segregation_energy_eV": 0.88}}, {"form": "interstitial, 0.4 Å from the plane", "such_places_per_nm2": 8.2, "r²SCAN+rVV10": {"nearest_site_of_the_clean_cell_A": 2.0, "guest_to_neighbours_A": {"C": [1.69], "Co": [1.82], "Si": [2.1]}, "guest_Voronoi_volume_A3": 13.6, "largest_move_of_the_host_A": 0.5, "guest_Bader_charge_e": 0.18, "segregation_energy_eV": 0.99}}], "lowest_form": {"segregation_energy_eV": {"r²SCAN+rVV10": -0.67, "rev-vdW-DF2": -0.6, "RPBE+D4": -0.63}, "agreement": "The methods agree on the sign. In r²SCAN+rVV10, rev-vdW-DF2 and RPBE+D4 the interface binds the guest. They span 0.07 eV, or 10% of the largest."}, "structure": {"about": "The lowest form at the interface, relaxed in r²SCAN+rVV10, in Å, from the guest outwards. The interface is normal to z.", "cell": [[5.63, 9.751, 0.0], [-11.259, 0.0, 0.0], [0.0, 0.0, 20.642]], "atoms": "B 0.00 0.00 0.00; Si 0.00 -2.05 -0.71; Si 0.00 2.06 0.68; Si -1.85 1.04 -0.77; Si 1.85 1.04 -0.77; Si -1.88 -1.12 0.66; Si 1.88 -1.12 0.65; Si 0.00 -0.04 -2.32; Co -1.83 3.16 0.01; Co 1.84 3.16 0.01; Co -3.71 -0.02 0.00; Co -1.85 1.04 -3.04; Co 3.71 -0.02 0.00; Co 1.85 1.04 -3.04; Co -1.79 -3.26 -0.05; Co 1.79 -3.26 -0.05; Co 0.00 -2.22 -2.99; C 0.76 -0.21 4.05; C -0.31 0.72 4.05; C -1.65 0.26 4.04; Si 0.00 4.31 -0.78; Si -1.88 3.22 -2.29; Si 1.88 3.23 -2.29; C 0.49 -1.60 4.05; Si 0.00 2.14 -3.83; Si -3.79 2.15 0.61; Si 3.79 2.15 0.62; Si -3.76 -0.04 -2.30; Si 3.76 -0.04 -2.30; Si -1.88 -1.12 -3.83; Si 1.88 -1.12 -3.83; Si -3.75 -2.20 -0.78; Si 3.76 -2.20 -0.77; Si -1.96 -3.24 -2.33; Si 1.96 -3.24 -2.33; Si 0.00 -4.39 0.83; C 2.10 0.26 4.05; C -0.04 2.12 4.06; C -1.92 -1.14 4.04; C -0.85 -2.06 4.05; Co 0.00 -4.38 -1.57; C 2.37 1.65 4.05; C 1.30 2.58 4.06; C -2.72 1.19 4.05; C 1.57 -2.53 4.06; C 3.17 -0.67 4.05; C -1.12 3.04 4.06; Co 0.00 4.30 -3.07; Co -3.77 -2.19 -3.08; Co 3.78 -2.19 -3.08; C -2.46 2.58 4.05; C 2.91 -2.06 4.05; C -3.26 -1.60 4.05; C -1.12 -3.46 4.07; Si 3.67 4.28 -0.71; Si -3.74 2.14 -3.80; Si 3.74 2.14 -3.80; Si -3.73 -4.35 0.63; Si -5.63 -1.09 0.61; Si -1.87 1.06 -5.36; Si 0.01 -2.19 -5.34; Si 1.88 1.06 -5.36; Si 5.63 1.04 -0.77; C -4.06 0.72 4.04; C 1.30 -3.92 4.07; Si 0.00 -4.35 -3.92; C 3.71 2.12 4.04; C 1.57 3.97 4.05; C -4.33 -0.67 4.04; C -0.04 -4.39 4.07; C 4.51 -0.21 4.05; C -0.85 4.44 4.05; C -3.53 -2.99 4.05; C -2.46 -3.92 4.06; C 4.78 1.19 4.04; C -3.53 3.51 4.05; Co 0.01 2.14 -6.11; Co -1.86 -1.11 -6.11; Co 1.87 -1.11 -6.12; Co 5.63 1.02 -3.09; Co 3.80 4.33 -3.02; Co -5.63 -3.28 -0.01; Co 5.63 3.28 -0.06; C 2.91 4.44 4.06; C 3.98 3.51 4.06; C 2.37 -4.85 4.06; Si 5.63 3.12 -2.33; Si 0.01 4.31 -5.38; Si 0.01 -0.02 -6.90; Si -5.63 -1.12 -3.84; Si -3.75 -4.37 -3.81; Si -5.63 -3.28 -2.30; Si -3.75 -2.19 -5.38; Si 3.76 -2.19 -5.38; C -5.67 -1.14 4.05; C -4.87 -3.46 4.05; C -0.26 0.75 7.39; C -0.53 -0.64 7.40; Co -3.74 2.15 -6.10; Co 3.75 2.14 -6.10; C 6.12 1.65 4.05; Co 0.01 -4.36 -6.14; C 1.08 1.22 7.40; C 0.54 -1.57 7.40; C -5.94 -2.53 4.05; C -1.33 1.68 7.40; C -1.87 -1.11 7.40; C 2.15 0.29 7.40; C 1.88 -1.11 7.41; C 5.32 3.97 4.07; Si 3.76 4.30 -5.36; Si -1.87 3.22 -6.90; Si -3.74 -0.02 -6.89; Si 1.88 3.22 -6.90; Si 3.75 -0.02 -6.89; Si -1.87 -3.27 -6.90; Si 1.89 -3.27 -6.90; Si 5.64 1.06 -5.38; C 1.35 2.61 7.39; C -2.67 1.22 7.40; C -2.94 -0.18 7.40; C 0.28 -2.96 7.40; C -1.06 3.07 7.39; C -2.14 -2.50 7.40; C -5.14 -4.85 4.05; C 6.39 3.04 4.06; C 0.28 3.54 7.40; C 3.49 0.75 7.40; C -1.06 -3.43 7.39; C 2.96 -2.03 7.40; Co -3.74 -4.36 -6.11; Co -5.62 -1.11 -6.13; C 2.69 3.07 7.40; C 1.35 -3.89 7.39; C -4.28 -0.64 7.39; C -3.74 2.14 7.41; C 3.76 2.14 7.40; C 2.69 -3.43 7.40; C -2.14 4.00 7.40; Si 0.01 2.14 -8.42; Si -1.87 -1.11 -8.42; C 4.57 -0.18 7.39; Si 1.88 -1.11 -8.42; C 4.30 -1.57 7.40; C -3.48 -2.96 7.40; Si -7.52 -4.35 0.64; Si 7.60 4.28 -0.71; C -7.28 -2.99 4.05; C -3.48 3.54 7.40; C -4.55 -2.03 7.40; C -1.33 -4.82 7.40; C -5.35 0.29 7.40; C 2.96 4.47 7.40; Co 7.47 4.33 -3.02; Co 0.01 -0.02 -9.18; C 5.10 2.61 7.40; C -3.74 -4.36 7.41; Si -3.74 2.14 -8.42; Si 3.76 2.14 -8.42; Si 5.64 3.22 -6.89; Si 0.01 -4.36 -8.42; Si -5.62 -3.28 -6.90; Si -7.51 -4.37 -3.81; C -7.55 -4.39 4.05; C -5.89 -2.50 7.39; C 6.17 1.68 7.40; Co -1.87 3.23 -9.18; Co 1.88 3.23 -9.18; Co -3.74 -0.02 -9.18; Co 3.76 -0.02 -9.18; Co -1.87 -3.27 -9.18; Co 1.89 -3.27 -9.18; C 5.37 4.00 7.39; Si -1.87 1.06 -9.84; Si 1.88 1.06 -9.84; Si 0.01 -2.19 -9.84; Si -5.62 -1.11 -8.42; Si 7.52 4.30 -5.36; C -5.08 -4.82 7.40; Si -3.74 -4.36 -8.42; C -6.16 -3.89 7.40; Co -7.50 -4.36 -6.11; Si 0.01 4.31 -9.84; Si -3.75 -2.19 -9.84; Si 3.76 -2.19 -9.84; C 6.71 4.47 7.40; Co 5.64 3.23 -9.18; Co -5.62 -3.27 -9.18; Si 3.76 4.31 -9.84; Si 5.64 1.06 -9.84; C -7.50 -4.36 7.40; Si -7.50 -4.36 -8.42; Si 7.51 4.31 -9.84"}, "notes_on_the_results": {"doubts": ["In a form that counts in the perfect crystal, the pushed Co atom lies 4.7 Å from the guest. So they're nearly two separate defects, which in our tests of CoSi2 gained nothing by parting further.", "In a form that counts at the interface, the pushed Co atom lies 4.7 Å from the guest. So they're nearly two separate defects, which may gain more by parting further than was allowed."]}, "run_times": ["r²SCAN+rVV10 stresses of the perfect crystal, for its lattice, in the DFT code (3 atoms): 8 s on 16 vCPUs (AMD EPYC).", "relaxations with the learned potential PET-MAD, which propose the guest's sites, 2 runs (96 to 192 atoms): 86 to 581 s each on 16 vCPUs (AMD EPYC, Intel Xeon).", "r²SCAN+rVV10 relaxation, 21 runs (96 to 193 atoms): 66 to 3,107 s each on 8 vCPUs (AMD EPYC, Intel Xeon).", "r²SCAN+rVV10 single point, with a search for lower electronic states, in the DFT code, 3 runs (96 to 97 atoms): 452 to 682 s each on 8 vCPUs (AMD EPYC, Intel Xeon).", "rev-vdW-DF2 stresses of the perfect crystal, for its lattice, in the DFT code (3 atoms): 11 s on 16 vCPUs (AMD EPYC).", "rev-vdW-DF2 single point, with a search for lower electronic states, in the DFT code, 2 runs (96 to 97 atoms): 191 to 304 s each on 8 vCPUs (AMD EPYC).", "RPBE+D4 stresses of the perfect crystal, for its lattice, in the DFT code (3 atoms): 8 s on 16 vCPUs (AMD EPYC).", "RPBE+D4 single point, with a search for lower electronic states, in the DFT code, 2 runs (96 to 97 atoms): 206 s each on 8 vCPUs (AMD EPYC).", "r²SCAN+rVV10 single point, with a search for lower electronic states, in the DFT code, 6 runs (192 to 193 atoms): 626 to 1,275 s each on 16 vCPUs (AMD EPYC, Intel Xeon).", "r²SCAN+rVV10 single point, with a search for lower electronic states, in the DFT code (193 atoms): 39 s on one H100.", "rev-vdW-DF2 single point, with a search for lower electronic states, in the DFT code (193 atoms): 29 s on one H100.", "rev-vdW-DF2 single point, with a search for lower electronic states, in the DFT code (192 atoms): 21 s on one H200.", "RPBE+D4 single point, with a search for lower electronic states, in the DFT code (193 atoms): 30 s on one H100.", "RPBE+D4 single point, with a search for lower electronic states, in the DFT code (192 atoms): 26 s on one H200."]}